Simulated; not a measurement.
{"formula": "Y3PdZn3Si2", "space_group": "P-62m", "property": "relaxed structure and formation energy", "method": {"name": "r²SCAN", "program": "dft", "known_error": "On alloys and other crystals with few anions or none in our tests, it missed measured formation enthalpies by 0.05 eV per atom and volumes by 1.5% on average. Its competing phases and elements may have used any of our builds. Put on one zero, their energies agreed within 0.13 meV per atom in nine of ten, but about one magnetic run in fifty ended in another state."}, "notes": ["A learned potential took the relaxation's first steps, and DFT finished it. No distortion of lower symmetry was looked for, except any that an order of spins or orbitals brings, so the crystal may be unstable against one.", "The hull is built from a list of measured and predicted phases of these elements, in the same method. Most of those were relaxed by a learned potential and then loosely by DFT, which in a few left the potential's cell as it was.", "In our tests the cohesive energies of 22 transition metals missed by 0.4 eV per atom on average, and a compound carries its elements' errors in proportion.", "The states at the Fermi level are averaged over about 0.1 eV.", "Our list of phases has no other structure of this formula, so none was compared."], "structure": {"cell": {"a": 6.874, "c": 4.22}, "sites": [["Y", "3f", 0.4151, 0, 0], ["Pd", "1a", 0, 0, 0], ["Zn", "3g", 0.7587, 0, 0.5], ["Si", "2d", "1/3", "2/3", 0.5]], "relaxed_in": "r²SCAN", "before_relaxation": {"source": "a guess, made by putting other elements into another crystal's structure, and relaxing or resizing it with learned potentials", "space_group": "P-62m", "cell": {"a": 6.859, "c": 4.233}, "sites": [["Y", "3f", 0.4143, 0, 0], ["Pd", "1a", 0, 0, 0], ["Zn", "3g", 0.7626, 0, 0.5], ["Si", "2d", "1/3", "2/3", 0.5]]}}, "values": {"formation_energy_eV_per_atom": -0.748, "energy_above_hull_meV_per_atom": 0, "cohesive_energy_eV_per_atom": 4.1, "band_gap_eV": 0.0, "states_at_fermi_level_per_eV_per_atom": 0.42, "unenhanced_sommerfeld_coefficient_mJ_per_K2_per_mol_of_atoms": 0.99, "density_g_per_cm3": 6.02, "volume_Å3_per_atom": 19.18, "magnetic_order": "none", "dimensions_of_bonding": 3, "is_polar": false, "nearest_neighbours_Å": {"Zn–Si": 2.66, "Pd–Zn": 2.68, "Y–Pd": 2.85}, "neighbours": {"Y": "1 Pd at 2.85 Å, 4 Si at 2.95 Å, 6 Zn (2 at 3.17 and 4 at 3.26 Å) and 4 Y at 3.58 Å", "Pd": "6 Zn at 2.68 Å and 3 Y at 2.85 Å", "Zn": "2 Si at 2.66 Å, 2 Pd at 2.68 Å, 2 Zn at 2.87 Å and 6 Y (2 at 3.17 and 4 at 3.26 Å)", "Si": "3 Zn at 2.66 Å and 6 Y at 2.95 Å"}, "shortest_distances_of_other_pairs_Å": {"Si–Si": 3.97}, "lowest_mixture_of_other_formulas": [{"formula": "YZn2", "space_group": "Imma", "share_of_atoms": 0.333, "formation_energy_eV_per_atom": -0.453, "structure_is_by_analogy": true}, {"formula": "YPdSi", "space_group": "Pmmn", "share_of_atoms": 0.333, "formation_energy_eV_per_atom": -1.052, "structure_is_from": "the Materials Project"}, {"formula": "YZnSi", "space_group": "P6_3/mmc", "share_of_atoms": 0.333, "formation_energy_eV_per_atom": -0.727, "structure_is_by_analogy": true}], "energy_above_that_mixture_meV_per_atom": -4}, "notes_on_the_results": {"notes": ["The formation energy is relative to hcp Y (ferromagnetic in r²SCAN, unlike the real metal; the moments lower that metal by about 40 meV per Y atom), fcc Pd (ferromagnetic in r²SCAN, unlike the real metal; the moments lower that metal by about 10 meV per Pd atom), hcp Zn and diamond Si.", "The relaxed crystal is itself among the listed phases, one built by analogy with a form of Y₃PdAl₃Si₂.", "No lower state came from starting with parallel or opposed spins."]}, "run_times": {"relaxation_and_ground_state": ["The learned potential PET-MAD, first guess at the structure, which DFT may not use (9 atoms): 11 s on 4 vCPUs (Intel Xeon).", "r²SCAN single point, 11 runs: from 7 s (9 atoms, 225 k-points, light settings) to 41 s (18 atoms, 5×5×5 k-mesh, spin-polarised, light settings) on 4 vCPUs (AMD EPYC), summing to 3.0 min.", "r²SCAN single point, 3 runs (18 atoms, spin-polarised, light settings): from 22 s to 24 s (both of those: 180 k-points) on 16 vCPUs (AMD EPYC), summing to 70 s.", "r²SCAN relaxation (9 atoms, 324 k-points, 6 steps): 25 s on 4 vCPUs (AMD EPYC).", "r²SCAN single point with band energies (9 atoms, 360 k-points, bands at 134 k-points): 11 s on 16 vCPUs (AMD EPYC).", "Together these used 36 vCPU-minutes."]}}